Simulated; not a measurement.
{"formula": "ZnCo2O4", "space_group": "Fd-3m", "property": "a first look at the phonon spectrum and its stability", "method": {"name": "harmonic phonons in a learned potential, starting from the crystal as relaxed in r²SCAN+U (U = 2.3 eV on Co)", "program": "the learned potential PET-MAD", "settings": {"potential": "PET-MAD"}, "run_in": "PET-MAD", "by_quantity": ["standard entropy: PET-MAD, harmonic, on a structure that the potential relaxed and DFT didn't, at 298 K", "heat capacity: PET-MAD, harmonic, at constant volume, on a structure that the potential relaxed and DFT didn't, at 298 K", "highest phonon at Γ without LO–TO splitting: PET-MAD, harmonic, on a structure that the potential relaxed and DFT didn't"], "in_general": "The potential, and not DFT, relaxes the crystal. Force constants come from moving each atom in a supercell. A potential has no electric fields or spins, so the LO–TO splitting is missing. In PET-MAD, 14 of 217 non-magnetic crystals known at room temperature have imaginary modes, and nine in ten of the stable ones' entropies lie within 8% of measured ones (CRC Handbook; Robie and Hemingway, 1995). The potential gives the forces, and no DFT is run. Our own scripts relax the crystal, and find the force constants and frequencies at the calculated wavevectors. phonopy interpolates, and the scripts sum over its modes."}, "notes": ["Harmonic phonons in the learned potential PET-MAD, which learned r²SCAN, from moving each atom in a supercell at least 11 Å across. The potential itself relaxed the crystal, to 9.31 Å³ per atom, and every value here is for that structure, which DFT didn't relax. The potential has no electric fields, so a polar insulator's LO–TO splitting is missing, and the top of its spectrum may be too low.", "Dispersion: every mode's frequency in cm⁻¹ along three lines from Γ, in the reciprocal axes of the conventional cell, up to the wave that doubles the primitive cell. A point with * is interpolated."], "values": {"has_no_imaginary_phonon_by_a_learned_potential": true, "lowest_optical_phonon_at_Γ_(negative_if_imaginary)_by_a_learned_potential_in_cm⁻¹": 177, "highest_phonon_at_Γ_without_the_LO_shift_by_a_learned_potential_in_cm⁻¹": 697, "lowest_phonon_among_the_waves_that_double_the_cell_(negative_if_imaginary)_by_a_learned_potential_in_cm⁻¹": 112, "most_imaginary_phonon_(negative_or_0_if_there_is_none)_by_a_learned_potential_in_cm⁻¹": 0, "top_of_the_phonon_spectrum_by_a_learned_potential_in_cm⁻¹": 703, "mean_phonon_frequency_by_a_learned_potential_in_cm⁻¹": 435, "ratio_of_the_lowest_phonon_gap's_upper_edge_to_its_lower_(1_if_there_is_no_gap)_by_a_learned_potential": 1, "zero-point_energy_by_a_learned_potential_in_meV_per_atom": 80.9, "vibrational_entropy_at_298_K_by_a_learned_potential_in_J/(K·mol_of_atoms)": 14.0, "harmonic_heat_capacity_at_298_K_by_a_learned_potential_in_J/(K·mol_of_atoms)": 17.2}, "structure": {"origin_choice": 2, "cell": {"a": 8.068}, "sites": [["Zn", "8a", 0.125, 0.125, 0.125], ["Co", "16d", 0.5, 0.5, 0.5], ["O", "32e", 0.2638, 0.2638, 0.2638]], "relaxed_in": "r²SCAN+U (U = 2.3 eV on Co)", "starting_structure": "a calculated one from the Materials Project"}, "notes_on_the_results": {"notes": ["Stability: no mode is imaginary at the wavevectors that were calculated, and the interpolation finds none between them, though it can miss a weak instability to a uniform strain.", "At Γ the optical modes are at 177 (×3), 198 (×3), 236 (×3), 372 (×2), 393 (×3), 464 (×3), 492, 503 (×2), 530 (×3), 536 (×3), 536 (×2), 584 (×3), 638 (×3), 651 (×3), 691 and 697 cm⁻¹. The whole spectrum's top is 703 cm⁻¹.", "On the zone's boundary, where a wave doubles the cell, the lowest mode at each point is 112 cm⁻¹ at L and 140 cm⁻¹ at X. The softest has 44% of its kinetic energy on Co, 32% on Zn and 24% on O, and moves the atoms mostly across the wavevector.", "The spectrum has no gap wider than 6 cm⁻¹.", "The mean frequency is 435 cm⁻¹. By element it is 190 for Zn, 356 for Co and 536 for O. At 298 K the root-mean-square displacement along one axis is 0.068 Å for Zn, 0.050 Å for Co and 0.062 Å for O.", "The zero-point energy is 80.9 meV per atom, and the vibrational free energy, with it, is 64 meV per atom at 298 K, −4 at 600 K and −147 at 1000 K. At 298 K the entropy is 14.0 and the heat capacity at constant volume 17.2 J/(K·mol of atoms), which is 69% of 3R. These leave out anharmonicity, thermal expansion and any part of the electrons or spins.", "Along (ζ, 0, 0), ζ = 0: 0 (×3), 177 (×3), 198 (×3), 236 (×3), 372 (×2), 393 (×3), 464 (×3), 492, 503 (×2), 530 (×3), 536 (×3), 536 (×2), 584 (×3), 638 (×3), 651 (×3), 691, 697; ζ = 1/2*: 86 (×2), 142, 161 (×2), 178, 208 (×2), 209, 244 (×2), 258, 349, 351, 355 (×2), 395, 451, 483 (×2), 485, 499, 507, 514, 522, 532, 533 (×2), 557 (×2), 580 (×2), 584, 601, 628 (×2), 647 (×2), 650, 653, 679, 694; ζ = 1: 140 (×2), 149 (×2), 187 (×2), 194 (×2), 279 (×2), 282 (×2), 304 (×2), 304 (×2), 411 (×2), 500 (×2), 502 (×2), 512 (×2), 517 (×2), 535 (×2), 570 (×2), 590 (×2), 606 (×2), 610 (×2), 639 (×2), 661 (×2), 673 (×2).", "Along (ζ, ζ, 0), ζ = 0: as above; ζ = 1/2*: 102, 121, 153, 155, 171, 182, 199, 221, 229, 239, 243, 284, 291, 343, 363, 365, 368, 435, 488, 492, 497, 504 (×2), 509, 516, 523, 535, 545, 573, 576, 576, 581, 584, 608, 627, 628, 629, 634, 662, 662, 674, 695; ζ = 1: 140 (×2), 149 (×2), 187 (×2), 194 (×2), 279 (×2), 282 (×2), 304 (×2), 304 (×2), 411 (×2), 500 (×2), 502 (×2), 512 (×2), 517 (×2), 535 (×2), 570 (×2), 590 (×2), 606 (×2), 610 (×2), 639 (×2), 661 (×2), 673 (×2).", "Along (ζ, ζ, ζ), ζ = 0: as above; ζ = 1/4*: 65 (×2), 134, 164 (×2), 172, 202 (×2), 220, 226, 251 (×2), 348 (×2), 367, 384 (×2), 465, 475, 480 (×2), 503 (×2), 518 (×2), 522, 538 (×2), 559 (×2), 564, 580 (×2), 601, 634 (×2), 643, 644 (×2), 661, 682, 699; ζ = 1/2: 112 (×2), 141 (×2), 170, 195, 202 (×2), 215, 261, 275 (×2), 313 (×2), 316, 384 (×2), 451, 492 (×2), 494, 503 (×2), 505, 512 (×2), 545 (×2), 572 (×2), 574 (×2), 594, 604, 630 (×2), 636 (×2), 645, 671, 673, 703."]}, "run_times": {"this_calculation": ["The learned potential PET-MAD, relaxation, and finite-displacement phonons in a supercell (112 atoms, 84 displacements): 80 s on 4 vCPUs (AMD EPYC).", "phonopy, phonon spectrum and thermal properties from given force constants (14 atoms): 3 s on 4 vCPUs (AMD EPYC).", "phonopy, phonon dispersion from given force constants (14 atoms): 3 s on 4 vCPUs (AMD EPYC).", "Together these used 5.7 vCPU-minutes."]}}